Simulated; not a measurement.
{"formula": "FeNi12Al3", "space_group": "P4/mmm", "property": "relaxed structure and formation energy", "method": {"name": "r²SCAN", "program": "dft", "known_error": "On magnetic metals in our tests, it missed measured formation enthalpies by 0.08 eV per atom and volumes by 2% on average. Its competing phases and elements may have used any of our builds. Put on one zero, their energies agreed within 0.13 meV per atom in nine of ten, but about one magnetic run in fifty ended in another state."}, "notes": ["A learned potential took the relaxation's first steps, and DFT finished it. No distortion of lower symmetry was looked for, except any that an order of spins or orbitals brings, so the crystal may be unstable against one.", "The hull is built from a list of measured and predicted phases of these elements, in the same method. Most of those were relaxed by a learned potential and then loosely by DFT, which in a few left the potential's cell as it was.", "In our tests the cohesive energies of 22 transition metals missed by 0.4 eV per atom on average, and a compound carries its elements' errors in proportion.", "The states at the Fermi level are averaged over about 0.1 eV.", "A label such as Ni1 counts that element's sites, in the structure's order.", "The formation energy is relative to ferromagnetic bcc Fe, ferromagnetic fcc Ni and fcc Al.", "Our list of phases has no other structure of this formula, so none was compared.", "r²SCAN puts the magnetic metals Cr, Fe and Co too low in energy beside many of their compounds, so one that has been made can seem unstable, most of all where that element is among its competing phases. In our tests, the formation energies of CoSb, Co₂P, Zr₂Co, HfCo₂, FeGe, FeSi and Cr₃Si lay about 0.1 to 0.2 eV per atom above measured ones, but those of Pt's alloys with Cr or Fe (CrPt₃, FePt, FePt₃ and Fe₃Pt) lay about as far below.", "r²SCAN can give a metal moments that are too large, or that the real one lacks, and can choose the wrong order."], "structure": {"cell": {"a": 3.525, "c": 14.084}, "sites": [["Fe", "1a", 0, 0, 0], ["Ni", "1c", 0.5, 0.5, 0], ["Ni", "1d", 0.5, 0.5, 0.5], ["Ni", "2h", 0.5, 0.5, 0.2496], ["Ni", "4i", 0, 0.5, 0.1231], ["Ni", "4i", 0, 0.5, 0.3747], ["Al", "1b", 0, 0, 0.5], ["Al", "2g", 0, 0, 0.2502]], "relaxed_in": "r²SCAN", "before_relaxation": {"source": "a calculated one from the Alexandria database", "space_group": "P4/mmm", "cell": {"a": 3.563, "c": 14.188}, "sites": [["Fe", "1a", 0, 0, 0], ["Ni", "1c", 0.5, 0.5, 0], ["Ni", "1d", 0.5, 0.5, 0.5], ["Ni", "2h", 0.5, 0.5, 0.2491], ["Ni", "4i", 0, 0.5, 0.1227], ["Ni", "4i", 0, 0.5, 0.3746], ["Al", "1b", 0, 0, 0.5], ["Al", "2g", 0, 0, 0.2503]]}}, "values": {"formation_energy_eV_per_atom": -0.351, "energy_above_hull_meV_per_atom": 0, "cohesive_energy_eV_per_atom": 4.81, "band_gap_eV": 0.0, "states_at_fermi_level_per_eV_per_atom": 0.49, "unenhanced_sommerfeld_coefficient_mJ_per_K2_per_mol_of_atoms": 1.16, "density_g_per_cm3": 7.98, "volume_Å3_per_atom": 10.94, "magnetic_order": "ferromagnetic", "kind_of_order_is_decided_in_this_method": true, "net_moment_μB_per_formula_unit": 8.04, "dimensions_of_bonding": 3, "is_polar": false, "nearest_neighbours_Å": {"Fe–Ni": 2.47, "Ni–Ni": 2.47, "Ni–Al": 2.49}, "neighbours": {"Fe": "12 Ni (8 at 2.47 and 4 at 2.49 Å) [cuboctahedron]", "Ni1": "8 Ni at 2.47 Å and 4 Fe at 2.49 Å [cuboctahedron]", "Ni2, Ni3 and Ni5": "4 Al at 2.49 Å and 8 Ni at 2.49 to 2.51 Å [cuboctahedron]", "Ni4": "2 Fe at 2.47 Å, 8 Ni (2 at 2.47, 4 at 2.49 and 2 at 2.51 Å) and 2 Al at 2.51 Å [cuboctahedron]", "Al1 and Al2": "12 Ni at 2.49 to 2.51 Å [cuboctahedron]"}, "shortest_distances_of_other_pairs_Å": {"Al–Al": 3.52, "Fe–Al": 3.52, "Fe–Fe": 3.53}, "lowest_mixture_of_other_formulas": [{"formula": "Ni3Al", "space_group": "Pm-3m", "share_of_atoms": 0.625, "formation_energy_eV_per_atom": -0.424, "structure_is_from": "the Materials Project"}, {"formula": "Fe2Ni9Al", "space_group": "P4/mmm", "share_of_atoms": 0.375, "formation_energy_eV_per_atom": -0.229, "structure_is_from": "Alexandria"}], "energy_above_that_mixture_meV_per_atom": 0}, "notes_on_the_results": {"notes": ["The relaxed crystal is itself among the listed phases, one from Alexandria."]}, "run_times": {"relaxation_and_ground_state": ["The learned potential PET-OMat, first guess at the structure, which DFT may not use (16 atoms): 11 s on 4 vCPUs (AMD EPYC).", "r²SCAN single point, 6 runs (16 atoms): from 11 s (196 k-points, light settings) to 35 s (196 k-points, spin-polarised, light settings) on 4 vCPUs (AMD EPYC), summing to 2.0 min.", "r²SCAN single point, 10 runs (spin-polarised): from 13 s (16 atoms, 392 k-points, light settings) to 2.7 min (64 atoms, 64 k-points, light settings) on 16 vCPUs (AMD EPYC), summing to 8.8 min.", "r²SCAN relaxation, 2 runs (spin-polarised, 4 steps): 15 s (16 atoms, 256 k-points) and 45 s (32 atoms, 128 k-points) on 16 vCPUs (AMD EPYC).", "r²SCAN single point with band energies (16 atoms, 1,176 k-points, bands at 141 k-points, spin-polarised): 58 s on 16 vCPUs (AMD EPYC).", "Together these used 3.0 vCPU-hours."]}}